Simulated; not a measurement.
{"title": "Electromigration: the electrons' wind on Si as it jumps into a vacancy of TiSi2 (C49)", "method": "Plane-wave PAW DFT, at 570 eV with a Fermi–Dirac smearing of 0.1 eV and no spin–orbit coupling, in a cell of 120 sites at the cold lattice. r²SCAN relaxed this named jump's ends, from shaken starts, and its path, by a nudged elastic band of five images that also tried three routes to the side, and searched its start and top for lower electronic states. Other routes through the crystal weren't searched here. On a spline through that band, and with no further relaxation, 9 images (half of them by symmetry) gave self-consistent Hamiltonians on 4×4×4 k-points, which the program projected on s, p and d orbitals on 2×2×2. The highest energy is that of a parabola through the top three. The wind is from our own script, and not from that program. It sets each Hamiltonian into the infinite crystal, solves for the scattered waves at the Fermi level (broadened by 0.06 eV) to all orders, fills them as a current would with one relaxation time for all, and sums their work on the atom and its yielding neighbours. Between images it interpolates the Hamiltonians by a cubic, and takes more points of that wherever the force peaks. PBEsol, RPBE and LAK take the same path, scaled to each one's own volume of the crystal, and start from the same spin state. This is a jump in the bulk, whereas atoms in a thin line mostly move along its boundaries and faces. LAK's energies aren't given.", "our tests": "From cells of 64 sites to ones of 108 or 125, r²SCAN's K changed by 1 to 11% for the own atoms of Al, Cu and Mo, by 9 µΩ·cm (over half of a value near zero) for Rh's, and by 40% for Ni in NiAl. From about 100 sites to twice as many, it changed by 7% for that jump and by 4% for one of Al in CuAl2. Twice as many images changed it by 2% or less for Mn in Cu and Nb in Al3Nb, by 3 and 12 µΩ·cm (17% and nearly all, of values near zero) for Ir in IrAl and Rh in RhSi, and by 6 to 48% for Co in Cu, Rh, Ir, W and Co2Si, whose electronic state seems to switch on the way. A band of 11 images changed it by at most 5% in five crooked jumps, and twice the broadening raised Mo's by 11%. On unrelaxed jumps in PBEsol, a rough second route through the program's own linear response gave the force at the top within about 15% in Cu and Al and 35% in Mo. The single relaxation time is untested, and matters most where electrons and holes nearly cancel.", "lab check": "This method missed its lab check. Against 14 firmly measured effective charges times resistivities, nearly all in noble or simple metals, the main method had the wrong sign in 1 (sodium, whose cold cell distorted), and erred by a factor of 1.7 on average, with a wrong sign counted as tenfold. Against 14 less certain ones it had the wrong sign in 4, and the factor was 3.3. In transition metals its sign was wrong in 3 of 4. Most measurements include the direct force, and laboratories differ severalfold. We found none for Ru, Mo, Rh, Ir, W or a compound.", "host": {"formula": "TiSi2", "structure": "C49", "space group": "Cmcm (63)", "a, b and c in r²SCAN, Å": [3.528, 13.514, 3.565]}, "jump": {"sites": "from the Si site 4c (number 2) to another", "length, Å": 2.51, "in units of a, b and c": [0.5, 0.0, 0.5], "its path, in r²SCAN": "With its copies this jump leads only within layers. By itself it then carries matter only that way, so K along the jump needn't be that of the drift."}, "result": {"about": "K is the current's work over the whole jump, divided by the jump's length, the charge e and the current density. It's negative where the atom is pushed along the electrons' flow, towards the anode, and K over the metal's resistivity is the wind's part of this jump's effective charge Z*. The field's direct force isn't in it. An element's measured Z* combines all the jumps that carry it through the crystal, and a solute's also has the flow of vacancies around it.", "the wind's coefficient K, in µΩ·cm, for a current along the jump": {"r²SCAN": -147, "PBEsol": -121, "RPBE": -139, "LAK": -147}, "K with the Fermi level 0.05 eV lower and higher, in r²SCAN": [-152, -132], "direction": "As calculated, with the current along the jump, the wind pushes it along the electrons' flow in each method, and their range is 19% of their mean. K's real sign may be the opposite, since this method often had the wrong sign against the few, uncertain measurements in transition metals. This record's doubts may reach the sign too.", "K for other currents, over the jump's length in their direction, in r²SCAN": {"along a": -198, "along c": -96}, "the size of its mean force at 10 MA/cm², in r²SCAN, eV/µm": 0.15, "the highest energy over the start, with no current, eV": {"r²SCAN": 0.63, "PBEsol": 0.51, "RPBE": 0.53}, "rates": {"about": "The common logarithm of (kT/h) exp(−E/kT), per second, for this jump once the vacancy is there, with the highest energy as E. The prefactor is assumed, so it may be a power of ten or two off. In our tests, larger cells changed such barriers by up to 7%, or by up to about 2.5 powers of ten at 105 °C.", "105 °C": {"r²SCAN": 4.5, "PBEsol": 6.1, "RPBE": 5.8}, "400 °C": {"r²SCAN": 8.4, "PBEsol": 9.3, "RPBE": 9.2}}}, "along the path, in r²SCAN": {"the atom's progress along the jump at each image, Å": [0.11, 0.39, 0.68, 0.97, 1.25, 1.54, 1.83, 2.12, 2.4], "energy at each image, eV": [0.0, 0.12, 0.37, 0.56, 0.63, 0.56, 0.37, 0.12, 0.0], "K in each stretch between images, µΩ·cm": [-171, -167, -153, -151, -151, -152, -167, -171], "its nearest atoms in r²SCAN, Å": {"at the start": ["1 Si at 2.49", "1 Si at 2.50", "1 Si at 2.55", "1 Ti at 2.64", "1 Ti at 2.65", "2 Ti at 2.72", "1 Si at 2.99"], "at the top": ["2 Ti at 2.45", "2 Si at 2.72", "2 Si at 2.75", "2 Si at 2.77"]}, "the whole defect's resistivity, µΩ·cm per at.%": {"by our script, with Ziman's formula, along the jump": {"at the start": 39.1, "at the middle image": 31.0}, "at the start, as a mean over directions": {"by that formula": 65.6, "by the program's own solver, in r²SCAN": 42.5}}}, "doubts": ["Some of these results are doubtful; see the notes after them."], "series": ["The electrons' wind on the host atoms in conductors for wiring"], "structures, in r²SCAN": {"crystal": {"primitive vectors, Å": [[3.5275, 0.0, 0.0], [0.0, 0.0, 3.5654], [1.7638, -6.7569, 0.0]], "atoms, Å": ["Ti 1.7638 -5.3624 2.6741", "Ti 3.5275 -1.3945 0.8914", "Si 1.7638 -0.7882 2.6741", "Si 3.5275 -5.9687 0.8914", "Si 3.5275 -3.374 2.6741", "Si 1.7638 -3.3829 0.8914"], "supercell, in primitive vectors": [[-3, -2, 1], [-3, 2, 1], [-2, -2, -1]]}, "the jump's two sites, Å": [[3.5275, -3.374, 2.6741], [5.2913, -3.3829, 4.4568]], "the atom and its nearest at the start, from its first site": ["Si 0.073 0.012 0.079", "Si -1.742 -0.002 1.784", "Si 1.765 -0.003 -1.761", "Si -1.724 -0.005 -1.738", "Ti -0.059 2.025 1.784", "Ti 1.764 -2.018 -0.052", "Ti -1.767 -1.988 0.007", "Ti -0.003 1.99 -1.791", "Si 1.764 2.473 0.027", "Si 0.061 -2.471 1.784", "Si -1.777 2.587 -0.008", "Si -0.005 -2.594 -1.788", "Si 3.455 0.011 0.078", "Si 0.072 0.012 3.489", "Si -3.528 -0.001 -0.001", "Si 0.001 0.009 -3.562", "Si 0.007 -4.126 0.027", "Ti 3.588 2.025 1.783", "Ti 3.531 1.99 -1.792", "Ti -1.767 -1.988 3.561", "Ti 1.764 -2.018 3.619"], "the atom and its nearest at the top, from its first site": ["Si 0.882 -0.005 0.891", "Ti 1.81 -2.07 -0.047", "Ti -0.046 2.061 1.829", "Si -1.71 0 1.717", "Si 3.474 -0.008 0.066", "Si 0.057 0.013 3.515", "Si 1.706 -0.022 -1.733", "Si 1.727 2.487 0.021", "Si 0.037 -2.496 1.762", "Ti 3.56 2.011 1.778", "Ti -1.796 -2.019 0.005", "Ti 1.764 -2.013 3.591", "Ti 0 2.004 -1.809", "Si 3.472 0.006 3.507", "Si -1.708 -0.015 -1.724", "Si 3.507 -2.533 1.787", "Si -1.743 2.524 -0.004", "Si 1.773 2.529 3.557", "Si -0.009 -2.537 -1.775", "Ti 3.524 1.98 -1.775", "Ti -1.76 -1.989 3.558"]}, "notes_on_the_results": {"doubts": ["Our script's resistivity of the defect at rest is 54% above that of the program's own solver, so its models or its single relaxation time may not suit this case."]}, "run_times": ["r²SCAN relaxation of the perfect crystal (6 atoms): 19 s on 8 vCPUs (AMD EPYC).", "r²SCAN relaxations and nudged elastic band in the DFT code (119 atoms): 2,859 s on 16 vCPUs (AMD EPYC).", "r²SCAN single points along a jump, with their models in local orbitals, in the DFT code (119 atoms): 1,734 s on 32 vCPUs (AMD EPYC).", "PBEsol stresses of the perfect crystal, for its volume, in the DFT code (6 atoms): 44 s on 8 vCPUs (AMD EPYC).", "PBEsol single points along a jump, with their models in local orbitals, in the DFT code (119 atoms): 2,902 s on 32 vCPUs (Intel Xeon).", "RPBE stresses of the perfect crystal, for its volume, in the DFT code (6 atoms): 44 s on 8 vCPUs (AMD EPYC).", "RPBE single points along a jump, with their models in local orbitals, in the DFT code (119 atoms): 1,441 s on 32 vCPUs (AMD EPYC).", "LAK stresses of the perfect crystal, for its volume, in the DFT code (6 atoms): 48 s on 8 vCPUs (AMD EPYC).", "LAK single points along a jump, with their models in local orbitals, in the DFT code (119 atoms): 1,255 s on 32 vCPUs (AMD EPYC).", "r²SCAN residual resistivity in the DFT code (119 atoms): 382 s on 16 vCPUs (AMD EPYC)."]}